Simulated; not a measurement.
{"formula": "ScPtSn", "space_group": "P-62m", "property": "phonon-limited electrical resistivity", "method": {"name": "An attempt at harmonic phonons and their coupling to the electrons by linear response in r²SCAN, without spin–orbit coupling", "program": "dft", "known_error": "In our tests, several metals that have been made had an imaginary phonon in PBEsol, and of the 48 that didn't, three had one in r²SCAN."}, "notes": ["The remaining notes are on the crystal's structure and ground state.", "A real form can lie above another if it is made at high pressure or temperature. DFT can also misrank two forms, as r²SCAN puts rutile above anatase, and hcp Co above bcc."], "values": {"resistivity_300K_microohm_cm": null}, "structure": {"cell": {"a": 7.383, "c": 3.723}, "sites": [["Sc", "3f", 0.3954, 0, 0], ["Pt", "1a", 0, 0, 0], ["Pt", "2d", "1/3", "2/3", 0.5], ["Sn", "3g", 0.7296, 0, 0.5]], "relaxed_in": "r²SCAN", "starting_structure": "a calculated one from the Materials Project"}, "ground_state": {"method": "r²SCAN", "program": "dft", "energy_above_hull_meV_per_atom": 36, "magnetic_order": "none"}, "notes_on_the_results": {"notes": ["No value is given. In r²SCAN it has an imaginary harmonic phonon, of 3.7i meV at q = (0, 0, 0.33) in the reciprocal axes of the cell that is given. The crystal may distort, or be held by its atoms' own motion, or the functional may be wrong. A mode this small can also come from too few k-points. In that phonon, Pt has 78% of the atoms' mean square displacement and Sc 20%. That displacement is 78% along c and 22% in the plane of a and b. Of the mean square motion between Pt and its nearest neighbours (Sn and Sc), 10% is along the bonds and the rest across them. Spin–orbit coupling is left out, which may matter with Pt.", "The remaining notes are on the crystal's structure and ground state.", "The crystal lies 36 meV per atom above another structure of this formula, one from OQMD in space group F-43m."]}, "run_times": {"this_property": ["r²SCAN single point, 2 runs (9 atoms): 7 s (54 k-points) and 19 s (637 k-points) on 4 vCPUs (Intel Xeon).", "r²SCAN relaxation (9 atoms, 250 k-points, 2 steps): 17 s on 4 vCPUs (Intel Xeon).", "r²SCAN DFPT electron–phonon coupling with its ground state, Boltzmann resistivity and Eliashberg equations, stopped early after an imaginary phonon (9 atoms, 324 k-points, 12-point q-mesh): 3.2 min on 60 vCPUs (Intel Xeon).", "Together these used 3.3 vCPU-hours."]}}